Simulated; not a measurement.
{"title": "On bare bixbyite Y₂O₃(111), one Y atom takes 1 HCOO", "sort": "removal by an acid", "process": "A model of a step in thermal atomic layer etching. Materials and reagents are varied systematically, so this pair needn't be a known or workable etch.", "surface": "bare bixbyite Y₂O₃(111). The reacting atom is one of the top Y atoms, chosen for its low coordination. It starts with 5 O as neighbours.", "notation": "Each energy is that of its equation's right side less the left, so it's negative where energy is released. What isn't in square brackets is a gas.", "series": [{"series": "On oxides, a metal atom takes 1 HCOO", "what_changes": "the surface", "here": "bare bixbyite Y₂O₃(111)"}, {"series": "On the (111) face of a bixbyite oxide, a metal atom takes 1 HCOO", "what_changes": "the compound", "here": "Y₂O₃"}, {"series": "On bare bixbyite Y₂O₃(111), one Y atom takes 1 of an anionic ligand", "what_changes": "the ligand", "here": "HCOO"}, {"series": "On bare bixbyite Y₂O₃(111), one Y atom takes one HCOO after another", "what_changes": "their number", "here": 1}], "method": {"slab": "The slab was cut from the bulk crystal, with 3 trilayers, of which the lowest is held. Its back is bare and relaxed. For this record DFT relaxed all but the 40 held atoms of the slab's 120 (Y₄₈O₇₂), in a periodic cell of 14.97 by 14.97 Å at 120° (1.94 nm²) that is 27.5 Å high.", "dft": "Plane-wave PAW DFT in our DFT code, with a cutoff of 570 eV (around which the plane waves fade out), the Γ point alone, Gaussian smearing of 0.02 eV and a dipole correction. Each gas is one molecule in a box, at the same cutoff. Structures were converged on r²SCAN+rVV10's own forces, to 0.03 eV/Å unless a doubt says otherwise, by our optimiser, in which a learned potential only chooses the next point. Each energy is then a single point with a search for lower electronic states, magnetic ones included. The values in HSE06-D3(BJ), rev-vdW-DF2, RPBE and ωB97M-V are such single points on r²SCAN+rVV10's structures, and not those methods' own minima or saddles. RPBE has no dispersion term, so can put a state that dispersion binds, as it does a large adsorbed molecule, far too high.", "search": "Each changed surface was searched with the potential PET-MAD-S 1.6, learned from r²SCAN without spin, with D3(BJ) added, in 432 relaxations from random starts, short hot dynamics, ligands placed anew, hops of anions and hops of protons. Only forms in which every ligand is whole and bonded to the reacting atom, and no other metal atom has moved by over 1.6 Å, were counted. Those counts include a deeper search, from new starts and with more moves of anions, for the surface with 1 HCOO on its Y atom and 1 H on its O atoms. Molecules' shapes and spins were searched with the learned potential OrbMol-v2. DFT relaxed the lowest one or few of each, and its own lowest is given. A lower form may exist."}, "known_errors": ["This sort missed our check against whether acetylacetone etches oxide powders continuously, a little or not at all, which tests only an order. Over 9 cases, the energy of an atom's whole removal from one flat face in r²SCAN+rVV10 put 7 of 20 like pairs (35%) in the measured order, where the mark was 75% and chance gives 50%. So these energies alone don't tell which oxides an acid etches. No other acid was tested. Split afterwards, 4 of 6 pairs of one valence were right, but only 3 of the other 14. The likely reason is that these energies lack the entropy of the gas that is used up, and so favour a metal that takes more ligands.", "A search with twice the effort and another seed led DFT to a form of one of the changed surfaces over 0.1 eV lower in 11 of 46 repeated cases (by up to 1.33 eV). Those repeats were made without any deeper search. On halides, slabs with 1.5 to 2.1 times the atoms changed 12 cases' energies by 0.076 eV on average (2.1% of their mean size), and by at most 0.22. VASP, on the same structures and where it found the same total moments, changed 26 cases' energies by 0.035 eV on average (1.3% of their mean size), and by at most 0.18. A finer k-mesh changed 24 cases' energies by 0.007 eV on average (0.2% of their mean size), and by at most 0.08.", "With two or more ligands on the atom, one search alone can miss a far lower form. ", "Molecules and crystals passed our check of the changes between like cases, against measured or tabulated enthalpies, which include the vibrations that these energies lack. r²SCAN+rVV10's mean errors, with their shares of the enthalpies' mean size, were 0.17 eV (5%) for 19 sublimations of halides, 0.10 eV (9%) for 13 gaseous dimers and adducts, 0.31 eV (33%) for 9 gas reactions that each exchange two to four F for Cl (half of it from InF₃ alone) and 0.33 eV (35%) for 4 reactions that form gaseous acetylacetonates. In the first two groups its values mostly lie above the enthalpies. On r²SCAN+rVV10's structures the four shares were 4, 8, 50 and 52% in HSE06-D3(BJ); 11, 10, 39 and 46% in rev-vdW-DF2; 43, 42, 41 and 53% in RPBE; 4, 5, 35 and 24% in ωB97M-V.", "Energies are electronic ones, extrapolated to no smearing, with no zero-point, thermal or entropy terms and no spin–orbit coupling. They hold for this slab and coverage, and the slab's size wasn't varied for this case.", "These are differences between minima. No barrier was calculated, nor any decomposition of the ligands, and each gas is the one written molecule, though some would condense or form larger ones."], "values": [{"quantity": "energy to take up the last ligand from its acid", "definition": "[the starting surface] + HCOOH → [the surface with 1 HCOO on its Y atom and 1 H on its O atoms]", "eV": {"r²SCAN+rVV10": -2.78, "HSE06-D3(BJ)": -2.73, "rev-vdW-DF2": -2.48, "RPBE": -1.86, "ωB97M-V": -2.86}, "agreement": "The 4 methods with dispersion agree on the sign, and span 0.38 eV, or 14% of r²SCAN+rVV10's value. RPBE, without dispersion, has the same sign as r²SCAN+rVV10."}], "notes": ["In the search for the surface with 1 HCOO on its Y atom and 1 H on its O atoms, the learned potential met a form 0.70 eV below its own lowest, in which a ligand was no longer bonded to the reacting atom, and which DFT didn't calculate (DFT met a form 0.49 eV lower in which a ligand was no longer bonded to the reacting atom). That form was passed over, so the state may be metastable."], "states": {"about": "All of these are r²SCAN+rVV10's, unless a key names another method. An atom's number is its place in the cell, and a bonded neighbour is any atom within about 1.3 times the sum of the covalent radii. A slab's gap and edges are those of the whole thin slab at its k-points, surface states and underside included, so they aren't the material's own. The dipole is the whole cell's, and is positive where its positive end is on top. Numbers differ from state to state. Positions are those of the reacting atom, its ligands and their bonded neighbours, or of the atoms around a vacancy, with the vacuum along +z.", "each": [{"state": "the starting surface", "formula": "Y₄₈O₇₂", "bonded_neighbours_Å": {"Y106": "O115 2.18, O80 2.20, O111 2.24, O109 2.24, O88 2.40"}, "bonds_that_tie_it_to_the_surface_Å": {"Y106": [2.18, 2.2, 2.24, 2.24, 2.4]}, "bader_charges_e": {"Y106": 2.19}, "gap_eV": {"r²SCAN+rVV10": 3.51, "HSE06-D3(BJ)": 4.38}, "band_edges_from_the_vacuum_eV": {"r²SCAN+rVV10": {"highest_filled": -5.7, "lowest_empty": -2.19}, "HSE06-D3(BJ)": {"highest_filled": -6.37, "lowest_empty": -1.99}}, "dipole_e_Å": 0.0, "positions_Å": "O80 9.28 3.36 11.06; O88 9.46 0.75 12.39; Y106 9.36 3.00 13.22; O109 7.29 2.23 13.59; O111 9.39 5.20 13.59; O115 11.37 2.33 13.72"}, {"state": "the surface with 1 HCOO on its Y atom and 1 H on its O atoms", "formula": "Y₄₈CH₂O₇₄", "other_starts_relaxed_by_dft_lie_higher_by_eV": [0.33, 0.33], "bonded_neighbours_Å": {"Y106": "O109 2.16, O111 2.24, O80 2.26, O88 2.32, O115 2.40, O124 2.50", "H121": "O115 0.96"}, "bonds_that_tie_it_to_the_surface_Å": {"Y106": [2.16, 2.24, 2.26, 2.32, 2.4]}, "ligands'_bonds_to_metal_atoms_Å": ["HCOO: O122–Y99 2.50, O122–Y103 2.76, O124–Y106 2.50"], "rise_from_its_starting_place_Å": 0.06, "bader_charges_e": {"Y106": 2.23, "O122": -1.33, "O124": -1.29, "sum over the ligands": -0.87}, "gap_eV": {"r²SCAN+rVV10": 3.54, "HSE06-D3(BJ)": 4.4}, "band_edges_from_the_vacuum_eV": {"r²SCAN+rVV10": {"highest_filled": -5.69, "lowest_empty": -2.15}, "HSE06-D3(BJ)": {"highest_filled": -6.35, "lowest_empty": -1.94}}, "dipole_e_Å": 0.02, "positions_Å": "O80 9.27 3.41 11.07; O88 9.58 0.89 12.32; Y99 7.52 0.01 13.09; Y103 11.48 0.07 13.24; Y106 9.25 2.97 13.28; O109 7.23 2.21 13.43; O111 9.38 5.18 13.61; O115 11.47 2.37 13.96; H121 11.46 2.61 14.90; O122 9.27 -0.34 14.84; C123 9.33 0.59 15.72; O124 9.29 1.81 15.50; H125 9.43 0.26 16.77"}, {"state": "HCOOH", "formula": "CH₂O₂", "bonded_neighbours_Å": {"H1": "O2 0.97"}, "bader_charges_e": {"H1": 0.59, "O4": -1.21}}]}, "run_times": ["r²SCAN+rVV10 relaxation in our DFT code, with the learned potential PET-MAD choosing the steps, 5 runs (120 to 125 atoms): 65 to 253 s each on 16 vCPUs (AMD EPYC, Intel Xeon).", "r²SCAN+rVV10 single point in our DFT code, with a search for lower electronic states, 5 runs (120 to 125 atoms): 198 to 444 s each on 16 vCPUs (AMD EPYC, Intel Xeon).", "search for low forms with the learned potential PET-MAD and D3(BJ), 4 runs (122 to 125 atoms): 1,345 to 3,203 s each on 16 vCPUs (AMD EPYC, Intel Xeon).", "search for low forms with the learned potential PET-MAD and D3(BJ) (120 atoms): 2,345 s on 32 vCPUs (AMD EPYC).", "rev-vdW-DF2 single point in our DFT code, with a search for lower electronic states, 2 runs (120 to 125 atoms): 75 to 126 s each on 16 vCPUs (AMD EPYC, Intel Xeon).", "RPBE single point in our DFT code, with a search for lower electronic states, 2 runs (120 to 125 atoms): 60 to 148 s each on 16 vCPUs (AMD EPYC, Intel Xeon).", "HSE06-D3(BJ) single point in our DFT code, with a search for lower electronic states (120 atoms): 18 s on one H200.", "ωB97M-V single point in our DFT code, with a search for lower electronic states (120 atoms): 44 s on one H200.", "HSE06-D3(BJ) single point in our DFT code, with a search for lower electronic states (125 atoms): 1,087 s on 16 vCPUs (Intel Xeon).", "a run of our DFT code that needed more memory (125 atoms): 2,305 s on 16 vCPUs (Intel Xeon).", "ωB97M-V single point in our DFT code, with a search for lower electronic states (125 atoms): 2,657 s on 32 vCPUs (AMD EPYC 9755).", "search for a molecule's low forms with the learned potential OrbMol-v2 (5 atoms): 11 s on 8 vCPUs (AMD EPYC).", "r²SCAN+rVV10 relaxation of a molecule in our DFT code, with the learned potential OrbMol-v2 choosing the steps (5 atoms): 16 s on 16 vCPUs (AMD EPYC).", "r²SCAN+rVV10 single point of a molecule in our DFT code, with a search for lower electronic states (5 atoms): 40 s on 8 vCPUs (AMD EPYC).", "rev-vdW-DF2 single point of a molecule in our DFT code, with a search for lower electronic states (5 atoms): 21 s on 8 vCPUs (AMD EPYC).", "RPBE single point of a molecule in our DFT code, with a search for lower electronic states (5 atoms): 13 s on 8 vCPUs (AMD EPYC).", "HSE06-D3(BJ) single point of a molecule in our DFT code, with a search for lower electronic states (5 atoms): 28 s on 8 vCPUs (AMD EPYC).", "ωB97M-V single point of a molecule in our DFT code, with a search for lower electronic states (5 atoms): 72 s on 8 vCPUs (AMD EPYC)."]}